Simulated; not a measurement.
{"subject": "A step of wet etching: the Ge–Si bond of Ge(GeH₃)(SiH₃)(OH)–SiH₃, attacked in water by water, with 3 further water molecules", "context": "The cluster is a free molecule that stands for one site of SiGe, with no lattice to hold it. The etchant is met in rinses and every aqueous bath. Clusters and etchants are crossed systematically, so this needn't be a workable etch, and one step's rate isn't a film's etch rate.", "cluster_smiles": "[OH][Ge:1]([SiH3])([GeH3])[SiH3:2]", "etchant_smiles": "[OH2:3]", "numbered_atoms": "1 is the centre, 2 leaves it, and 3 or an atom like it attacks. Protons on N, O, S and halogens are free to move, so the names are of the starting forms.", "total_charge": 0, "method": {"search": "A learned potential (OrbMol-v2), with a correction for the solvent that we fitted to DFT, searched at random for the complexes, intermediates and saddles, with protons passing directly or by way of the other molecules. It kept only paths on which the named etchant breaks the named bond, though a water may bind the centre too, and which leave the cluster's other bonds whole. So an attack by another of the molecules, on another bond or on a capping group may be faster. Most of that search ran on a quicker network that we taught to copy the potential, which then refined the lowest. All structures are closed shells, so no path by way of radicals, or of the solid's own electrons and holes, was searched.", "structures_and_vibrations": "B3LYP-D4 in PySCF, in a C-PCM continuum of water with SMD's radii (but at least 2 Å for metals), then converged the lowest candidates, followed each saddle downhill to both its ends by relaxations in short steps, and gave the vibrations, by differences of its forces. Its basis is def2-SVP on H to F, and def2-TZVP on heavier atoms without the main groups' f functions, with diffuse functions on N, chalcogens and halogens. Every structure, vibration and energy here is from DFT or beyond. ", "energies": "Final energies are single points by PySCF, in the def2-TZVPD basis with density fitting, in SMD's continuum of water at 25 °C, with SMD18's radii for Br and I and at least 2 Å for each metal. Elements past Kr have def2's scalar-relativistic core potentials, and there is no other relativity, no spin–orbit coupling and no counterpoise correction. The second continuum is C-PCM, with 1.2 times the van der Waals radii (1.32 Å for H, and at least 2.4 Å for metals) and no surface tensions. The values in a vacuum are on the same structures. There most ions with two or more negative charges don't bind their last electrons, which only the basis holds in. CCSD(T) is a composite estimate of its basis limit in a vacuum, with ωB97M-V's solvation energy added: Hartree–Fock in quadruple zeta, MP2's correlation extrapolated from triple and quadruple zeta (both by PySCF), and Psi4's DLPNO-CCSD(T) less its local MP2 in triple zeta, with its normal cut-offs, but for a tight one on pairs and looser ones on triples. The bases are jun-cc-pV(n+d)Z for H, B to F and Al to Cl, cc-pwCVnZ for the d block, and aug-cc-pwCVnZ less its highest diffuse shell for the heavier p block, with core potentials from Cu on. The d block's outer cores and the heavier p block's d shells are correlated, and other cores are frozen. On 14 small reactions of ours, the local approximation was 0.014 eV (0.6% of their mean size) from canonical CCSD(T) on average, and at most 0.04 eV (3%), and bound every complex a little too weakly.", "charges_and_bond_orders": "Charges, Wiberg's bond orders (both in intrinsic atomic orbitals) and frontier levels are ωB97M-V's in SMD. Atoms are numbered by their lines in that point's own structure, and angles are in degrees.", "free_energies": "A free energy adds to each method's energy the zero-point and thermal terms of a rigid rotor and harmonic oscillator, with Grimme's free-rotor entropy for soft modes, at 1 mol/L. Each state is the lowest arrangement that was found for it, with no symmetry number or entropy of conformers, so values are for one bond. Changes of conformer and of hydrogen bonds, the moves of protons away from an intermediate's centre or within the reactants' and products' complexes, and a metal's uptake of water are all taken to be fast.", "barriers_and_rates": "The barrier is the largest rise in free energy along the path, from the separate reactants, their complex, or any intermediate that is reached before that rise's top. B3LYP-D4, with estimated thermal terms, judges which minima off the path are so reached. But where such a minimum seemed deep enough to raise the barrier, and its way in lay within about 30 kJ/mol of that top, ωB97M-V at 25 °C settles it for all methods. Every method's barrier is along the path that is lowest by ωB97M-V, which needn't be its own lowest. Rates are Eyring's, with no tunnelling or recrossing. The continuum is that of pure water at 25 °C at every temperature, which is a rough stand-in for a hot or concentrated bath, and its own entropy is counted in the energy. Bringing molecules together costs a gas's entropy here, so a barrier from the separate reactants probably grows too fast with temperature, by roughly 15 kJ/mol in 100 K, and these rates give no reliable activation energy."}, "known_errors": "These calculations missed their check against measurements, in every method. On 31 measured rates of molecules in water, ωB97M-V's barriers are 13 kJ/mol (17%) off on average, which is over a hundredfold in rate. It orders 49 of 53 clearly different pairs of molecules' rates rightly, but its differences are about as far off as the measured ones are large. Against 19 etch rates of Si, Ge and their compounds, each taken as one site's barrier, it's 27 kJ/mol (30%) off, and orders only 16 of 21 clear pairs rightly, so it doesn't predict selectivities. Its 22 activation energies are 30 kJ/mol (51%) too low on average. No molecule tested an oxidation, fluoride's attack on Si, or any bond of Si or Ge but Si–O, and nothing tested HfO₂, ZrO₂, a low-k film or any III–V compound but AlN. For bonds of Ge, ωB97M-V rightly makes SiGe slower than Si in TMAH, but with a barrier 40 kJ/mol (46%) too high. That of Ge in H₂O₂ is 57 (83%) too high, which wrongly makes it slower than Si there, though it really etches far faster. In our own tests, three new searches in place of the one, with an earlier and less thorough way of following them up, moved 102 barriers by 4 kJ/mol (6%) on average, 13 of them by over 10, and by at most 26. Converging and vibrating the structures again in a triple-zeta basis on every atom moved 21 smaller cases' barriers by 1.2 kJ/mol (1.4%) on average, and by at most 4. The forces leave out the grid's response. Adding it, on a finer grid, moved 34 structures' free energies by 0.3 kJ/mol on average (0.4% of a typical barrier), and by at most 3.", "separate_reactants": {"about": "The zero of every level is the cluster alone at 1 mol/L, and the etchant together with its waters at 13.8 mol/L, which is pure water's 55.3 shared among such clusters, each in the continuum.", "cluster": {"centre": "Ge2", "centre's_charge": 0.37, "centre's_neighbours": [{"atoms": "Ge2–Si4", "group": "SiH₃, which leaves", "length_ang": 2.404, "bond_order": 0.96, "charge": 0.42}, {"atoms": "Ge2–O1", "group": "OH", "length_ang": 1.852, "bond_order": 0.73, "charge": -0.89, "hydrogen_bonds_accepted": 0, "angle_from_the_leaving_atom": 107}, {"atoms": "Ge2–Si3", "group": "SiH₃", "length_ang": 2.397, "bond_order": 0.97, "charge": 0.44, "angle_from_the_leaving_atom": 113}, {"atoms": "Ge2–Ge5", "group": "GeH₃", "length_ang": 2.45, "bond_order": 0.95, "charge": 0.27, "angle_from_the_leaving_atom": 113}], "highest_filled_eV": -9.115, "lowest_empty_eV": 0.834}, "etchant_with_its_waters": {"molecules": "4 H₂O", "highest_filled_eV": -11.552}}, "mechanism": "direct: no adduct of the new group was found to lie on the path", "lowest_path_found": [{"point": "the reactants' complex", "molecules": "Ge₂Si₂H₁₀O + 4 H₂O", "free_energy_at_25_C_kJ_per_mol": {"ωB97M-V": 14.6, "PBE0-D3(BJ)": 9.7, "r²SCAN-D4": 10.8, "LC-ωPBE-D3(BJ)": 13.0, "ωB97M-V in C-PCM": 16.0}, "energy_without_thermal_terms_by_ωB97M-V_kJ_per_mol": -33.8, "centre": "Ge2", "centre's_charge": 0.35, "centre's_neighbours": [{"atoms": "Ge2–Si5", "group": "SiH₃, which leaves", "length_ang": 2.397, "bond_order": 0.97, "charge": 0.44}, {"atoms": "Ge2–O1", "group": "OH", "length_ang": 1.849, "bond_order": 0.73, "charge": -0.85, "hydrogen_bonds_accepted": 1, "angle_from_the_leaving_atom": 103}, {"atoms": "Ge2–Si3", "group": "SiH₃", "length_ang": 2.402, "bond_order": 0.96, "charge": 0.43, "angle_from_the_leaving_atom": 114}, {"atoms": "Ge2–Ge4", "group": "GeH₃", "length_ang": 2.451, "bond_order": 0.95, "charge": 0.26, "angle_from_the_leaving_atom": 113}]}, {"point": "saddle 1", "what": "Between the two ends of its descents, Ge2–O8 forms, Ge2–Si5 breaks and H24 moves from O8 to Si5.", "unstable_mode_per_cm": "65i", "that_mode_mostly_changes": ["Ge2–Si5", "Si5–H24"], "free_energy_at_25_C_kJ_per_mol": {"ωB97M-V": 165.8, "PBE0-D3(BJ)": 161.6, "r²SCAN-D4": 161.8, "LC-ωPBE-D3(BJ)": 175.9, "ωB97M-V in C-PCM": 169.8}, "energy_without_thermal_terms_by_ωB97M-V_kJ_per_mol": 122.7, "centre": "Ge2", "centre's_charge": 0.79, "centre's_neighbours": [{"atoms": "Ge2–Si5", "group": "SiH₃, which leaves", "length_ang": 3.431, "bond_order": 0.16, "charge": -0.24}, {"atoms": "Ge2–O1", "group": "OH", "length_ang": 1.836, "bond_order": 0.73, "charge": -0.83, "hydrogen_bonds_accepted": 1, "angle_from_the_leaving_atom": 163}, {"atoms": "Ge2–Si3", "group": "SiH₃", "length_ang": 2.396, "bond_order": 0.95, "charge": 0.44, "angle_from_the_leaving_atom": 76}, {"atoms": "Ge2–Ge4", "group": "GeH₃", "length_ang": 2.444, "bond_order": 0.94, "charge": 0.31, "angle_from_the_leaving_atom": 82}, {"atoms": "Ge2–O8", "group": "OH₂", "length_ang": 1.95, "bond_order": 0.52, "charge": -0.69, "hydrogen_bonds_accepted": 0, "angle_from_the_leaving_atom": 69}], "other_changing_bonds": [{"atoms": "Si5–H24", "length_ang": 2.351, "bond_order": 0.14}]}, {"point": "the products' complex", "molecules": "Ge₂SiH₈O₂ + SiH₄ + 3 H₂O", "free_energy_at_25_C_kJ_per_mol": {"ωB97M-V": -0.2, "PBE0-D3(BJ)": 16.4, "r²SCAN-D4": 6.8, "LC-ωPBE-D3(BJ)": 5.1, "ωB97M-V in C-PCM": 5.4}, "energy_without_thermal_terms_by_ωB97M-V_kJ_per_mol": -37.8, "centre": "Ge2", "centre's_charge": 0.86, "centre's_neighbours": [{"atoms": "Ge2–Si5", "group": "SiH₄, which leaves", "length_ang": 4.046, "bond_order": 0, "charge": 0.58}, {"atoms": "Ge2–O1", "group": "OH", "length_ang": 1.846, "bond_order": 0.72, "charge": -0.84, "hydrogen_bonds_accepted": 1}, {"atoms": "Ge2–Si3", "group": "SiH₃", "length_ang": 2.411, "bond_order": 0.94, "charge": 0.41}, {"atoms": "Ge2–Ge4", "group": "GeH₃", "length_ang": 2.442, "bond_order": 0.95, "charge": 0.28}, {"atoms": "Ge2–O9", "group": "OH", "length_ang": 1.82, "bond_order": 0.75, "charge": -0.84, "hydrogen_bonds_accepted": 1}]}], "barrier": {"at_25_C_kJ_per_mol": {"ωB97M-V": 165.8, "PBE0-D3(BJ)": 161.6, "r²SCAN-D4": 161.8, "LC-ωPBE-D3(BJ)": 175.9, "ωB97M-V in C-PCM": 169.8}, "range_over_the_methods_kJ_per_mol": 14.3, "that_range_as_percent_of_ωB97M-V's_barrier": 9, "by_ωB97M-V_it_runs": "from the separate reactants to saddle 1", "its_parts_by_ωB97M-V_kJ_per_mol": {"energy_in_a_vacuum": 144.6, "the_continuum": -21.8, "zero_point_energy": -2.1, "thermal_enthalpy": -0.2, "minus_T_times_entropy": 45.4}, "the_same_rise_by_the_structures'_B3LYP-D4_kJ_per_mol": 170.1}, "rates": [{"celsius": 25, "barrier_by_ωB97M-V_kJ_per_mol": 165.8, "log10_of_the_rate_per_second_in_pure_water": {"ωB97M-V": -16.2, "PBE0-D3(BJ)": -15.5, "r²SCAN-D4": -15.6, "LC-ωPBE-D3(BJ)": -18.0, "ωB97M-V in C-PCM": -17.0}}, {"celsius": 80, "barrier_by_ωB97M-V_kJ_per_mol": 174.7, "log10_of_the_rate_per_second_in_pure_water": {"ωB97M-V": -13.0, "PBE0-D3(BJ)": -12.4, "r²SCAN-D4": -12.4, "LC-ωPBE-D3(BJ)": -14.5, "ωB97M-V in C-PCM": -13.6}}, {"celsius": 160, "barrier_by_ωB97M-V_kJ_per_mol": 187.8, "log10_of_the_rate_per_second_in_pure_water": {"ωB97M-V": -9.7, "PBE0-D3(BJ)": -9.2, "r²SCAN-D4": -9.2, "LC-ωPBE-D3(BJ)": -10.9, "ωB97M-V in C-PCM": -10.2}}], "another_path": {"mechanism": "direct: no adduct of the new group was found to lie on the path", "points": ["the reactants' complex", {"point": "held point 1", "what": "No lower saddle was found for this part, in which Ge2–O9 forms and Ge2–Si5 breaks. In its place this is the structure relaxed with Ge2–Si5 held apart, from which DFT falls to the bonded side when it's let go.", "force_left_on_that_bond_eV_per_ang": 0.08, "free_energy_at_25_C_kJ_per_mol": {"ωB97M-V": 169.7, "PBE0-D3(BJ)": 167.1, "r²SCAN-D4": 164.9, "LC-ωPBE-D3(BJ)": 181.7, "ωB97M-V in C-PCM": 186.8}, "energy_without_thermal_terms_by_ωB97M-V_kJ_per_mol": 126.8, "centre": "Ge2", "centre's_charge": 0.84, "centre's_neighbours": [{"atoms": "Ge2–Si5", "group": "SiH₃, which leaves", "length_ang": 3.907, "bond_order": 0.05, "charge": -0.3}, {"atoms": "Ge2–O1", "group": "OH", "length_ang": 1.826, "bond_order": 0.73, "charge": -0.86, "hydrogen_bonds_accepted": 1, "angle_from_the_leaving_atom": 59}, {"atoms": "Ge2–Si3", "group": "SiH₃", "length_ang": 2.406, "bond_order": 0.94, "charge": 0.43, "angle_from_the_leaving_atom": 73}, {"atoms": "Ge2–Ge4", "group": "GeH₃", "length_ang": 2.446, "bond_order": 0.94, "charge": 0.3, "angle_from_the_leaving_atom": 100}, {"atoms": "Ge2–O9", "group": "OH₂", "length_ang": 1.908, "bond_order": 0.6, "charge": -0.68, "hydrogen_bonds_accepted": 0, "angle_from_the_leaving_atom": 153}]}, {"point": "intermediate 1", "what": "an intermediate with the bond broken and a new group on the centre", "molecules": "Ge₂SiH₉O₂⁺ + SiH₃⁻ + 3 H₂O", "free_energy_at_25_C_kJ_per_mol": {"ωB97M-V": 159.5, "PBE0-D3(BJ)": 154.5, "r²SCAN-D4": 151.2, "LC-ωPBE-D3(BJ)": 170.3, "ωB97M-V in C-PCM": 172.9}, "energy_without_thermal_terms_by_ωB97M-V_kJ_per_mol": 113.6, "centre": "Ge2", "centre's_charge": 0.82, "centre's_neighbours": [{"atoms": "Ge2–Si5", "group": "SiH₃, which leaves", "length_ang": 4.24, "bond_order": 0, "charge": -0.27}, {"atoms": "Ge2–O1", "group": "OH", "length_ang": 1.812, "bond_order": 0.8, "charge": -0.83, "hydrogen_bonds_accepted": 1, "angle_from_the_leaving_atom": 49}, {"atoms": "Ge2–Si3", "group": "SiH₃", "length_ang": 2.411, "bond_order": 0.94, "charge": 0.45, "angle_from_the_leaving_atom": 66}, {"atoms": "Ge2–Ge4", "group": "GeH₃", "length_ang": 2.441, "bond_order": 0.95, "charge": 0.33, "angle_from_the_leaving_atom": 153}, {"atoms": "Ge2–O9", "group": "OH₂", "length_ang": 1.934, "bond_order": 0.56, "charge": -0.69, "hydrogen_bonds_accepted": 0, "angle_from_the_leaving_atom": 94}]}, {"point": "saddle 2", "what": "Between the two ends of its descents, H21 moves from O6 to Si5 and H26 moves from O9 to O6.", "unstable_mode_per_cm": "719i", "that_mode_mostly_changes": ["O9–H26", "O6–H26"], "free_energy_at_25_C_kJ_per_mol": {"ωB97M-V": 155.0, "PBE0-D3(BJ)": 147.4, "r²SCAN-D4": 142.6, "LC-ωPBE-D3(BJ)": 162.0, "ωB97M-V in C-PCM": 165.0}, "energy_without_thermal_terms_by_ωB97M-V_kJ_per_mol": 122.1, "note": "By ωB97M-V, with the thermal terms, it lies under a neighbouring minimum, and so is no barrier from that side.", "centre": "Ge2", "centre's_charge": 0.84, "centre's_neighbours": [{"atoms": "Ge2–Si5", "group": "SiH₃, which leaves", "length_ang": 4.273, "bond_order": 0, "charge": -0.2}, {"atoms": "Ge2–O1", "group": "OH", "length_ang": 1.827, "bond_order": 0.76, "charge": -0.82, "hydrogen_bonds_accepted": 1, "angle_from_the_leaving_atom": 58}, {"atoms": "Ge2–Si3", "group": "SiH₃", "length_ang": 2.412, "bond_order": 0.94, "charge": 0.44, "angle_from_the_leaving_atom": 67}, {"atoms": "Ge2–Ge4", "group": "GeH₃", "length_ang": 2.44, "bond_order": 0.95, "charge": 0.3, "angle_from_the_leaving_atom": 163}, {"atoms": "Ge2–O9", "group": "OH", "length_ang": 1.871, "bond_order": 0.66, "charge": -0.76, "hydrogen_bonds_accepted": 1, "angle_from_the_leaving_atom": 81}], "other_changing_bonds": [{"atoms": "Si5–H21", "length_ang": 2.119, "bond_order": 0.3}, {"atoms": "O6–H21", "length_ang": 1.067, "bond_order": 0.59}, {"atoms": "O6–H26", "length_ang": 1.198, "bond_order": 0.43}, {"atoms": "O9–H26", "length_ang": 1.216, "bond_order": 0.41}]}, "the products' complex"], "barrier_at_25_C_kJ_per_mol": {"ωB97M-V": 169.7, "PBE0-D3(BJ)": 167.1, "r²SCAN-D4": 164.9, "LC-ωPBE-D3(BJ)": 181.7, "ωB97M-V in C-PCM": 186.8}}, "net_reaction": {"about": "That bond's reaction with the neutral reagent, between separate molecules in the continuum with no explicit water, each at 1 mol/L but for water, which is pure. Against eight measured equilibria, ωB97M-V's net reactions are 28 kJ/mol (109%) too favourable for the four in which HF replaces a borate's OH, and 6 (47%) off on average for the rest.", "smiles": "O + [OH][Ge]([SiH3])([SiH3])[GeH3] >> [OH][Ge]([OH])([SiH3])[GeH3] + [SiH4]", "free_energy_at_25_C_kJ_per_mol": {"ωB97M-V": -28.4, "PBE0-D3(BJ)": -11.4, "r²SCAN-D4": -24.0, "LC-ωPBE-D3(BJ)": -18.3, "CCSD(T)": -21.1, "ωB97M-V in C-PCM": -27.6}, "energy_without_thermal_terms_by_ωB97M-V_kJ_per_mol": -10.7}, "other_saddles_or_held_points": {"about": "These are the structures' own B3LYP-D4 energies, with no thermal terms, above the reactants' complex. None is on the paths above.", "list": [{"between": ["the reactants' complex", "a side reaction's product"], "is_a_saddle": true, "energy_kJ_per_mol": 123.0, "changing_bonds_ang": ["O–Ge 1.95", "O–H 1.03", "Ge–O 2.46", "O–H 1.54", "O–H 1.47", "O–H 1.05"]}, {"between": ["the products' complex", "an intermediate with the bond broken and a new group on the centre"], "is_a_saddle": true, "energy_kJ_per_mol": 159.6, "changing_bonds_ang": ["Si–H 2.12", "O–H 1.22", "O–H 1.06", "O–H 1.20"]}, {"between": ["the reactants' complex", "an intermediate with the bond broken and a new group on the centre"], "is_a_saddle": true, "energy_kJ_per_mol": 187.2, "changing_bonds_ang": ["Ge–Si 3.09", "Ge–O 2.02", "Ge–O 3.12"]}, {"between": ["an intermediate with the bond broken and a new group on the centre", "an intermediate with the bond broken and a new group on the centre"], "is_a_saddle": true, "energy_kJ_per_mol": 189.7, "changing_bonds_ang": ["Ge–O 2.83", "O–H 1.15", "O–H 1.28"]}]}, "starts_in_the_search": 8349, "series": ["Ge(OH)–SiH₃, with SiH₃ or GeH₃ on the centre, in which what changes is the number of GeH₃ groups on the centre", "Ge(GeH₃)(SiH₃)(OH)–SiH₃ with each etchant"], "structures_ang": {"the separate cluster": ["O 1.771 1.108 -0.641", "Ge 0.287 0.141 -0.099", "Si 0.921 -2.104 -0.653", "Si 0.048 0.493 2.266", "Ge -1.637 0.952 -1.382", "H 1.632 2.059 -0.512", "H 2.165 -2.480 0.067", "H -0.170 -3.029 -0.253", "H 1.152 -2.228 -2.116", "H 1.267 0.031 2.982", "H -0.153 1.938 2.547", "H -1.126 -0.265 2.771", "H -2.907 0.175 -0.982", "H -1.387 0.758 -2.891", "H -1.862 2.452 -1.104"], "the reactants' complex": ["O -0.228 -0.895 -1.131", "Ge 0.216 0.898 -1.220", "Si -1.658 2.016 -2.224", "Ge 0.649 1.688 1.060", "Si 2.192 0.878 -2.577", "O 1.627 -2.300 0.213", "O 0.767 -2.291 2.794", "O -2.545 -1.149 0.289", "O -1.589 -0.914 2.834", "H 0.936 -1.813 -0.315", "H -1.905 1.499 -3.596", "H -1.392 3.476 -2.297", "H -2.873 1.786 -1.399", "H 1.511 0.664 1.823", "H -0.671 1.899 1.829", "H 1.401 3.035 1.009", "H 3.269 0.110 -1.902", "H 2.651 2.274 -2.792", "H 1.904 0.252 -3.894", "H -1.078 -1.014 -0.634", "H 1.108 -2.303 1.861", "H 1.454 -1.841 3.307", "H -0.713 -1.380 2.836", "H -3.083 -0.363 0.110", "H -2.237 -1.043 1.226", "H 1.659 -3.190 -0.169", "H -1.371 0.022 2.960"], "saddle 1": ["O 2.041 -0.216 0.231", "Ge 0.631 0.381 -0.782", "Si -0.839 -1.500 -0.980", "Ge 1.459 1.847 -2.553", "Si -2.375 1.740 -1.729", "O -0.608 0.539 2.842", "O 2.028 -2.558 1.578", "O -0.080 1.569 0.592", "O -0.351 -2.126 2.820", "H 2.795 0.394 0.258", "H -1.828 -1.454 0.119", "H -0.048 -2.756 -0.897", "H -1.508 -1.420 -2.299", "H 2.989 1.688 -2.629", "H 1.088 3.297 -2.208", "H 0.810 1.417 -3.876", "H -2.127 1.537 -3.212", "H -2.965 3.139 -1.784", "H -3.660 0.943 -1.593", "H -0.001 0.883 3.517", "H -0.495 -0.454 2.858", "H 2.093 -1.719 1.055", "H 1.971 -3.264 0.915", "H -0.949 1.816 0.138", "H -0.290 1.127 1.515", "H 0.517 -2.348 2.392", "H -0.298 -2.501 3.713"], "the products' complex": ["O -0.697 -0.069 -2.536", "Ge 0.282 -0.384 -1.004", "Si -0.819 -2.326 -0.093", "Ge 2.668 -0.293 -1.516", "Si 1.220 -0.185 2.927", "O -3.309 0.318 -1.806", "O 1.831 3.036 0.310", "O -2.664 1.055 0.754", "O -0.017 1.066 0.054", "H -0.322 0.646 -3.075", "H -1.526 -1.952 1.155", "H -1.793 -2.838 -1.090", "H 0.189 -3.374 0.200", "H 2.939 0.938 -2.399", "H 3.069 -1.573 -2.272", "H 3.468 -0.189 -0.207", "H 1.371 -1.181 1.839", "H 2.012 1.026 2.612", "H -0.210 0.163 3.099", "H -2.394 0.170 -2.154", "H -3.759 -0.535 -1.909", "H 2.353 2.773 1.082", "H 1.143 2.329 0.231", "H -0.951 1.106 0.382", "H -2.986 0.743 -0.129", "H 1.728 -0.784 4.188", "H -2.827 0.315 1.358"], "held point 1": ["O 0.218 1.129 -0.556", "Ge -0.663 -0.278 0.203", "Si 0.519 -1.029 2.158", "Ge -3.087 -0.005 0.022", "Si 0.232 2.908 2.280", "O 2.177 -2.063 -1.450", "O 2.826 0.511 -1.100", "O -1.534 -1.158 -3.342", "O -0.287 -1.596 -1.124", "H 0.292 1.800 0.195", "H 0.399 -2.507 2.256", "H -0.096 -0.394 3.346", "H 1.943 -0.641 2.028", "H -3.529 1.029 1.069", "H -3.406 0.495 -1.398", "H -3.764 -1.361 0.282", "H 1.344 2.712 3.306", "H 0.275 4.434 2.235", "H -0.943 2.780 3.246", "H 2.548 -1.151 -1.289", "H 2.523 -2.620 -0.734", "H 3.334 0.707 -0.298", "H 1.897 0.790 -0.889", "H -2.223 -0.502 -3.142", "H -0.971 -0.731 -4.009", "H 0.717 -1.827 -1.275", "H -0.743 -1.432 -2.022"], "intermediate 1": ["O -0.805 1.052 0.095", "Ge -0.942 -0.743 0.307", "Si -0.222 -1.436 2.500", "Ge -2.944 -1.473 -0.885", "Si 1.413 2.137 2.342", "O 2.552 0.028 -0.095", "O -0.731 1.726 -2.560", "O -0.012 -0.780 -3.249", "O 0.510 -1.352 -0.817", "H -0.051 1.404 0.657", "H -0.870 -2.740 2.791", "H -0.665 -0.419 3.481", "H 1.251 -1.587 2.507", "H -4.126 -1.400 0.093", "H -3.160 -0.531 -2.078", "H -2.715 -2.917 -1.354", "H 2.214 1.440 3.431", "H 2.231 3.417 2.253", "H 0.284 2.663 3.217", "H 3.197 -0.468 0.434", "H 2.126 0.660 0.548", "H -0.046 2.396 -2.709", "H -0.732 1.569 -1.582", "H 0.771 -0.786 -3.821", "H -0.248 0.179 -3.121", "H 1.379 -0.866 -0.567", "H 0.339 -1.172 -1.820"], "saddle 2": ["O -0.938 1.179 0.157", "Ge -0.932 -0.642 0.318", "Si -0.319 -1.326 2.548", "Ge -2.936 -1.378 -0.864", "Si 2.109 1.801 2.062", "O 2.714 -0.565 0.020", "O -0.873 1.934 -2.474", "O 0.117 -0.479 -3.241", "O 0.510 -1.193 -0.739", "H -0.278 1.614 0.734", "H -1.343 -2.290 3.021", "H -0.300 -0.136 3.430", "H 1.011 -1.979 2.508", "H -4.153 -1.156 0.048", "H -3.076 -0.555 -2.154", "H -2.783 -2.873 -1.191", "H 2.138 1.656 3.573", "H 2.921 3.079 1.932", "H 0.724 2.439 1.952", "H 3.106 -1.307 0.514", "H 2.544 0.206 0.736", "H -0.233 2.652 -2.596", "H -0.877 1.752 -1.501", "H -0.265 0.421 -3.063", "H -0.603 -0.987 -3.644", "H 1.630 -0.894 -0.371", "H 0.385 -0.973 -1.716"]}, "run_times": ["search by a learned potential (OrbMol-v2) plus a model of solvation (27 atoms): 716 s on 32 vCPUs (AMD EPYC).", "convergence of saddles, with the descents to their ends, by B3LYP-D4 in C-PCM water, in PySCF, 10 runs (27 atoms): 395 to 3,155 s each on 8 vCPUs (AMD EPYC, Intel Xeon).", "relaxation of the lowest candidates by B3LYP-D4 in C-PCM water, in PySCF, 4 runs (15 to 27 atoms): 137 to 493 s each on 8 vCPUs (AMD EPYC, Intel Xeon).", "vibrations by B3LYP-D4 in C-PCM water, in PySCF, 6 runs (27 atoms): 439 to 626 s each on 32 vCPUs (AMD EPYC, Intel Xeon).", "def2-TZVPD single points in PySCF, in four functionals in SMD water, and in ωB97M-V also in C-PCM and a vacuum, 14 runs (3 to 27 atoms): 18 to 1,454 s each on 4 vCPUs (AMD EPYC, Intel Xeon).", "search by a learned potential (OrbMol-v2) plus a model of solvation, 3 runs (12 to 15 atoms): 43 to 287 s each on 16 vCPUs (AMD EPYC).", "vibrations by B3LYP-D4 in C-PCM water, in PySCF, 2 runs (13 to 15 atoms): 183 to 187 s each on 16 vCPUs (AMD EPYC).", "relaxation of the lowest candidates by B3LYP-D4 in C-PCM water, in PySCF, 4 runs (3 to 13 atoms): 15 to 245 s each on 4 vCPUs (AMD EPYC).", "vibrations by B3LYP-D4 in C-PCM water, in PySCF, 3 runs (3 to 12 atoms): 7 to 235 s each on 4 vCPUs (AMD EPYC, Intel Xeon).", "search by a learned potential (OrbMol-v2) plus a model of solvation, 2 runs (3 to 5 atoms): 10 to 16 s each on 4 vCPUs (AMD EPYC)."]}